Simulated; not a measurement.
{"material": "amorphous SiO₂/largely crystalline HfO₂ with an oxide layer of 75% Ba and 25% Rb", "family": "dipole layers between amorphous silica and largely crystalline hafnia", "design": {"dopant": "Ba", "codopant": "Rb", "share": 25}, "added_cations_1e14_per_cm2": {"Ba": 5.44, "Rb": 1.81}, "method": "Learned potentials made this structure. NEP89 quenched the two films, and PET-MAD relaxed them, and then, with every mass set to 25 u, melted the middle of the stack at 5000 K, held it at 3200 K for 4.5 ps, cooled it to 1400 K in 9 ps and then to 100 K, and relaxed it. r²SCAN at 500 eV (PAW, Γ point, dipole correction) then relaxed it for up to 12 steps, towards 0.12 eV/Å. Atoms tagged 0 stayed where the potentials put them, and those tagged 2 moved as one body. The undoped stacks' and crystalline oxides' values were calculated beforehand in the DFT code, with the same PAW files. A threshold shift is the vacuum step of a blank, which is the same stack with a layer of HfO₂, less this stack's.", "check_against_measurements": "This method missed its check: for six elements, differences between mean shifts were 0.32 V off, where 0.25 was allowed and predicting no change gives 0.44. That supports a large change's direction, and not its size. The other quantities are unchecked. No measured shift was compared for Ba. No measured shift was compared for Rb.", "limits": "There is no silicon channel, gate metal or fixed charge, and the layer was put at the interface by hand. The potentials have no explicit long-range electrostatics. PET-MAD's energies favour large dipoles more than r²SCAN's do, so it probably exaggerates differences between layers. The slab's free faces can set its gap. The melt's height is fixed by an assumed volume for each oxide, which the added thickness mostly repeats.", "note": "This is one small glass. Its step scatters from glass to glass by 0.6 to 1.2 V, depending on the layer, so only the mean of many is a prediction. A state's shares are as the DFT code divides it among the atoms, and another division would give other shares.", "zero_of_the_shifts": "The blank only adds HfO₂ to HfO₂, which should shift nothing, yet its vacuum step lies 0.26 ± 0.05 V from that of the stack with no layer, for an unknown cause. So the zero of these shifts is unsure by about that much, and those from the blank were mostly more negative than the measured ones.", "threshold_shift_of_all_cells_V": {"mean": -1.419, "standard_error": 0.091, "cells": 123, "mean_from_the_stack_with_no_layer": -1.155}, "r2SCAN": {"vacuum_step_hafnia_less_silica_eV": 0.739, "slab_gap_eV": 3.363, "highest_filled_state_shares": {"O": 0.9, "Si": 0.0, "Hf": 0.01, "Ba": 0.09, "Rb": 0.0}, "lowest_empty_state_shares": {"O": 0.7, "Si": 0.24, "Hf": 0.0, "Ba": 0.01, "Rb": 0.04}, "threshold_shift_V": -2.644, "largest_force_left_eV_per_angstrom": 0.071, "dopants": {"Ba": {"effective_coordination_number": 4.73, "oxygen_bond_angstrom": 2.609, "share_of_its_oxygens_on_Si": 0.3, "share_of_its_oxygens_on_Hf": 0.75}, "Rb": {"effective_coordination_number": 6.08, "oxygen_bond_angstrom": 3.038, "share_of_its_oxygens_on_Si": 0.83, "share_of_its_oxygens_on_Hf": 0.17}}, "Si_O_Si_bridges": 44, "oxygens_on_one_Si": 8, "O_O_bonds": 0}, "structure_from_the_learned_potentials": {"cell_angstrom": [10.5, 10.5, 30.0], "elements": "O O O O O Si O Si O O O O Si O Si O Si O Si O O O O Si O Si Si Si O Si O O O Si O Si Si O Si Si O O Si O O Si O Si O O O O O O O Si Si O O O O Si O O O O O O Si O O Si O Hf O O O O Hf Hf O O Hf O O Hf O O Hf O Hf O O O O O Hf O Hf O O O O O O O Hf O O O Hf Hf Hf O O Hf O Hf Hf O O O Hf Hf Hf O O O O O O Hf Hf Hf O O Hf O O O O O O Hf Ba O Rb O Ba Rb O Ba O Ba Ba O O O Ba", "tags": "000101110101011001100000000101101110000000101101110011000101111110111101122221211211221121212222121122221221211221121212221111222112111211111212111111111111111", "positions_angstrom": [[1.98, 3.914, 8.074], [7.871, 2.614, 8.192], [5.545, 5.747, 6.696], [5.114, 7.661, 10.402], [4.013, 0.08, 6.116], [9.309, 3.168, 18.033], [2.367, 5.433, 12.597], [2.281, 5.162, 10.985], [9.98, 6.447, 5.314], [7.227, 6.444, 14.483], [4.756, 4.007, 8.464], [4.711, 1.927, 10.366], [0.583, 4.335, 8.804], [6.882, 9.445, 10.312], [3.564, 7.774, 10.827], [0.914, 9.46, 9.054], [7.845, 2.907, 6.577], [9.246, 3.109, 16.445], [2.251, 10.275, 9.6], [8.814, 4.104, 6.056], [8.344, 1.584, 5.742], [6.611, 7.559, 8.373], [1.002, 4.284, 5.66], [5.262, 9.753, 6.732], [1.362, 9.98, 6.54], [8.335, 0.04, 6.264], [10.143, 5.045, 6.155], [8.249, 1.74, 12.24], [5.351, 8.254, 6.109], [7.185, 4.406, 11.393], [3.659, 1.819, 12.953], [2.798, 0.661, 8.368], [2.831, 6.47, 10.234], [6.368, 9.763, 11.866], [10.446, 2.279, 18.866], [9.176, 7.733, 5.953], [5.084, 4.227, 6.894], [10.095, 8.07, 7.249], [2.203, 3.553, 6.486], [0.196, 9.522, 7.605], [6.27, 3.27, 6.326], [4.989, 9.603, 8.319], [3.883, 1.123, 11.578], [9.394, 0.018, 7.519], [8.536, 1.674, 10.605], [4.591, 3.497, 9.997], [2.123, 1.965, 6.181], [3.442, 6.5, 13.332], [7.246, 0.452, 12.51], [5.709, 4.338, 10.792], [6.756, 10.362, 6.603], [8.835, 9.25, 5.335], [3.252, 7.862, 12.416], [4.816, 10.236, 11.782], [10.26, 2.956, 8.976], [2.582, 0.539, 6.768], [6.294, 7.138, 6.826], [3.084, 8.977, 9.944], [7.734, 7.048, 6.145], [5.009, 6.124, 13.059], [8.304, 4.259, 10.197], [6.524, 6.758, 13.098], [7.395, 5.921, 11.952], [3.127, 6.582, 14.88], [2.404, 0.689, 10.91], [10.331, 5.324, 7.757], [3.135, 3.884, 10.585], [0.797, 4.989, 10.288], [8.742, 2.825, 9.518], [9.506, 1.705, 13.151], [3.7, 4.014, 6.078], [5.852, 8.638, 9.336], [9.107, 6.869, 17.348], [1.819, 7.481, 23.158], [5.316, 0.798, 24.686], [0.068, 1.111, 22.859], [5.316, 3.605, 24.624], [0.131, 7.463, 19.329], [8.82, 2.23, 23.153], [0.26, 8.28, 17.205], [9.606, 9.071, 15.85], [1.816, 0.798, 24.681], [3.364, 3.644, 20.541], [1.704, 10.294, 20.621], [5.32, 8.858, 24.632], [5.32, 7.482, 23.162], [3.622, 7.902, 18.869], [3.148, 2.645, 18.88], [3.57, 10.146, 24.257], [2.029, 7.783, 21.026], [0.07, 10.148, 24.255], [7.08, 7.934, 18.943], [3.568, 1.112, 22.866], [8.819, 6.045, 24.683], [5.314, 6.044, 24.685], [7.073, 8.89, 22.68], [1.745, 1.028, 18.696], [0.068, 6.364, 22.864], [10.475, 3.61, 20.561], [5.437, 10.206, 20.501], [1.817, 6.044, 24.679], [3.568, 6.365, 22.863], [1.815, 3.605, 24.618], [7.068, 6.366, 22.87], [3.862, 5.346, 19.551], [3.562, 3.634, 22.668], [0.066, 4.894, 24.248], [8.746, 10.174, 20.346], [0.068, 8.885, 22.677], [5.326, 7.629, 20.996], [8.755, 6.421, 19.297], [3.565, 4.895, 24.25], [5.317, 2.23, 23.156], [8.804, 2.44, 21.092], [1.562, 4.896, 20.436], [7.07, 10.148, 24.262], [5.355, 2.94, 20.81], [1.817, 2.23, 23.15], [7.112, 9.102, 20.63], [1.822, 8.856, 24.627], [8.817, 3.606, 24.622], [0.064, 3.636, 22.665], [2.049, 6.55, 19.452], [3.495, 7.788, 16.579], [10.486, 9.214, 20.479], [3.415, 10.454, 18.745], [7.067, 3.639, 22.67], [7.069, 1.115, 22.872], [8.82, 8.857, 24.635], [5.085, 6.426, 17.15], [4.939, 2.743, 16.331], [7.067, 4.895, 24.254], [7.319, 3.702, 20.558], [3.561, 9.326, 20.44], [8.745, 7.684, 21.025], [8.823, 0.799, 24.683], [5.38, 6.665, 19.133], [1.722, 2.454, 21.052], [6.877, 5.309, 19.297], [0.349, 9.879, 18.446], [8.893, 4.989, 20.877], [3.577, 8.888, 22.676], [1.81, 1.558, 16.784], [8.82, 7.484, 23.163], [10.276, 0.904, 15.352], [7.427, 3.194, 12.446], [9.155, 7.197, 9.957], [1.774, 6.581, 17.441], [6.732, 4.36, 16.183], [10.016, 5.684, 14.795], [6.553, 8.384, 12.75], [5.483, 1.366, 18.447], [4.806, 9.13, 16.098], [3.691, 0.684, 15.186], [2.853, 4.003, 16.725], [7.792, 2.879, 18.643], [9.825, 4.611, 18.654], [1.91, 8.943, 16.202], [7.238, 8.333, 16.206]]}, "structure_after_r2SCAN": {"cell_angstrom": [10.5, 10.5, 30.0], "elements": "O O O O O Si O Si O O O O Si O Si O Si O Si O O O O Si O Si Si Si O Si O O O Si O Si Si O Si Si O O Si O O Si O Si O O O O O O O Si Si O O O O Si O O O O O O Si O O Si O Hf O O O O Hf Hf O O Hf O O Hf O O Hf O Hf O O O O O Hf O Hf O O O O O O O Hf O O O Hf Hf Hf O O Hf O Hf Hf O O O Hf Hf Hf O O O O O O Hf Hf Hf O O Hf O O O O O O Hf Ba O Rb O Ba Rb O Ba O Ba Ba O O O Ba", "tags": "000101110101011001100000000101101110000000101101110011000101111110111101122221211211221121212222121122221221211221121212221111222112111211111212111111111111111", "positions_angstrom": [[1.98, 3.914, 8.074], [7.871, 2.614, 8.192], [5.545, 5.747, 6.696], [5.138, 7.674, 10.394], [4.013, 0.08, 6.116], [9.179, 3.512, 18.044], [2.395, 5.449, 12.585], [2.304, 5.137, 10.987], [9.98, 6.447, 5.314], [7.243, 6.564, 14.507], [4.756, 4.007, 8.464], [4.724, 1.903, 10.29], [0.583, 4.335, 8.804], [6.926, 9.45, 10.28], [3.576, 7.745, 10.777], [0.914, 9.46, 9.054], [7.845, 2.907, 6.577], [9.131, 3.438, 16.451], [2.273, 10.246, 9.595], [8.814, 4.104, 6.056], [8.344, 1.584, 5.742], [6.611, 7.559, 8.373], [1.002, 4.284, 5.66], [5.262, 9.753, 6.732], [1.362, 9.98, 6.54], [8.335, 0.04, 6.264], [10.143, 5.045, 6.155], [8.263, 1.752, 12.222], [5.351, 8.254, 6.109], [7.151, 4.4, 11.4], [3.753, 1.878, 12.88], [2.798, 0.661, 8.368], [2.915, 6.398, 10.198], [6.405, 9.775, 11.838], [10.322, 2.643, 18.874], [9.176, 7.733, 5.953], [5.084, 4.227, 6.894], [10.095, 8.07, 7.249], [2.203, 3.553, 6.486], [0.196, 9.522, 7.605], [6.27, 3.27, 6.326], [4.989, 9.603, 8.319], [3.932, 1.113, 11.542], [9.394, 0.018, 7.519], [8.531, 1.668, 10.582], [4.581, 3.483, 9.995], [2.123, 1.965, 6.181], [3.405, 6.578, 13.328], [7.292, 0.442, 12.495], [5.672, 4.351, 10.796], [6.756, 10.362, 6.603], [8.835, 9.25, 5.335], [3.209, 7.889, 12.343], [4.858, 10.231, 11.708], [10.26, 2.956, 8.976], [2.582, 0.539, 6.768], [6.294, 7.138, 6.826], [3.079, 8.909, 9.846], [7.734, 7.048, 6.145], [4.984, 6.204, 13.116], [8.276, 4.265, 10.196], [6.52, 6.79, 13.122], [7.352, 5.906, 11.982], [3.005, 6.768, 14.844], [2.448, 0.627, 10.917], [10.331, 5.324, 7.757], [3.111, 3.83, 10.575], [0.812, 5.003, 10.278], [8.737, 2.835, 9.524], [9.549, 1.773, 13.087], [3.7, 4.014, 6.078], [5.871, 8.65, 9.335], [8.981, 7.219, 17.341], [1.685, 7.88, 23.149], [5.182, 1.197, 24.677], [-0.066, 1.511, 22.85], [5.181, 4.004, 24.615], [-0.004, 7.84, 19.311], [8.685, 2.63, 23.144], [0.112, 8.654, 17.209], [9.41, 9.486, 15.933], [1.682, 1.198, 24.672], [3.24, 4.038, 20.548], [1.584, 10.68, 20.636], [5.186, 9.257, 24.623], [5.186, 7.881, 23.153], [3.478, 8.262, 18.814], [3.067, 3.004, 18.905], [3.435, 10.546, 24.248], [1.896, 8.159, 21.002], [-0.064, 10.548, 24.246], [6.938, 8.306, 18.913], [3.434, 1.512, 22.857], [8.685, 6.445, 24.674], [5.18, 6.444, 24.676], [6.938, 9.289, 22.672], [1.65, 1.414, 18.76], [-0.066, 6.764, 22.855], [10.348, 3.99, 20.563], [5.308, 10.566, 20.506], [1.683, 6.444, 24.67], [3.434, 6.764, 22.854], [1.681, 4.004, 24.609], [6.934, 6.765, 22.861], [3.736, 5.721, 19.541], [3.428, 4.034, 22.659], [-0.068, 5.293, 24.239], [8.616, 10.54, 20.302], [-0.066, 9.284, 22.668], [5.176, 8.004, 20.971], [8.612, 6.8, 19.295], [3.43, 5.294, 24.241], [5.183, 2.63, 23.148], [8.672, 2.839, 21.078], [1.433, 5.274, 20.409], [6.936, 10.547, 24.253], [5.227, 3.33, 20.808], [1.683, 2.629, 23.141], [6.989, 9.473, 20.62], [1.688, 9.255, 24.618], [8.683, 4.006, 24.613], [-0.071, 4.035, 22.656], [1.915, 6.92, 19.434], [3.336, 8.06, 16.537], [10.362, 9.587, 20.474], [3.296, 10.806, 18.738], [6.932, 4.038, 22.662], [6.934, 1.515, 22.863], [8.686, 9.256, 24.626], [4.94, 6.739, 17.128], [4.824, 3.053, 16.339], [6.932, 5.295, 24.246], [7.185, 4.093, 20.559], [3.432, 9.683, 20.438], [8.613, 8.071, 21.01], [8.689, 1.198, 24.674], [5.24, 7.052, 19.114], [1.59, 2.839, 21.028], [6.729, 5.686, 19.283], [0.274, 10.252, 18.445], [8.764, 5.384, 20.858], [3.443, 9.288, 22.667], [1.712, 1.931, 16.825], [8.686, 7.884, 23.154], [10.197, 1.24, 15.437], [7.384, 3.164, 12.413], [9.18, 7.231, 10.11], [1.625, 6.887, 17.421], [6.608, 4.684, 16.318], [10.03, 5.816, 15.159], [6.57, 8.394, 12.702], [5.364, 1.724, 18.502], [4.643, 9.372, 15.989], [3.575, 0.998, 15.243], [2.768, 4.343, 16.777], [7.655, 3.254, 18.636], [9.672, 4.972, 18.63], [1.75, 9.222, 16.143], [7.093, 8.591, 16.156]]}, "run_times": ["melt and quench of 2 cells with the learned potential PET-MAD, 64 runs (159 atoms): 1,761 to 6,635 s each on 4 vCPUs (AMD EPYC, Intel Xeon).", "r²SCAN relaxation, 123 runs (159 atoms): 126 to 4,817 s each on 16 vCPUs (AMD EPYC, Intel Xeon).", "HSE06 single point, 4 runs (159 atoms): 655 to 1,001 s each on 16 vCPUs (Intel Xeon)."]}